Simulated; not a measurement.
{"formula": "RhSnF6", "space_group": "P-1", "property": "magnetic ground state among collinear orders", "method": {"name": "r²SCAN", "program": "dft", "known_error": "On insulators without a U in our tests, it told rightly whether a magnet has a net moment or is an antiferromagnet in 124 of 135, missed measured ordered moments by 0.4 μB on average, and gave an order to 9 of 22 that really have none. Its competing phases and elements may have used any of our builds. Put on one zero, their energies agreed within 0.13 meV per atom in nine of ten, but about one magnetic run in fifty ended in another state."}, "notes": ["The moments are spins alone, and a site's is that within a sphere whose radius is about 0.4 of its atom's shortest bond. That holds only a third to three quarters of a 4d or 5d ion's spin.", "A label such as F3 counts that element's sites, in the structure's order.", "The values with spin–orbit coupling rest on a further run, with no atom moved and the spins started along c. All the others leave it out.", "The magnetic orders were compared without spin–orbit coupling, which is strong on Rh, and can change which is lowest."], "caution": "Some of these results are doubtful; see the notes after them.", "structure": {"cell": {"a": 5.062, "b": 5.143, "c": 5.526, "alpha": 64.27, "beta": 89.51, "gamma": 61.48}, "sites": [["Rh", "1a", 0, 0, 0], ["Sn", "1f", 0.5, 0, 0.5], ["F", "2i", 0.1121, 0.143, 0.2566], ["F", "2i", 0.2493, 0.1573, 0.7436], ["F", "2i", 0.4301, 0.45, 0.2736]], "relaxed_in": "r²SCAN", "starting_structure": "a calculated one from the Alexandria database"}, "values": {"magnetic_order": "ferromagnetic", "kind_of_order_is_decided_in_this_method": false, "net_moment_μB_per_formula_unit": 1.0, "magnetisation_T": 0.11, "site_moments_μB": {"Rh": 0.71, "F3": 0.03}, "with_spin_orbit": {"sizes_of_spin_moments_μB": {"Rh": 0.71}, "net_spin_moment_μB_per_formula_unit": 1.01}, "without_it_on_the_same_k_points": {"sizes_of_spin_moments_μB": {"Rh": 0.71}, "net_spin_moment_μB_per_formula_unit": 1.0}, "list_of_orders": [{"order": "spins opposed in all of the Rh–Rh pairs at 5.06 Å, all at 5.14 Å and none at 5.53 Å", "energy_meV_per_magnetic_atom": -0.2}, {"order": "spins opposed in all of the Rh–Rh pairs at 5.06 Å, none at 5.14 Å and all at 5.53 Å", "energy_meV_per_magnetic_atom": -0.2}, {"order": "parallel spins", "energy_meV_per_magnetic_atom": 0}, {"order": "spins opposed in none of the Rh–Rh pairs at 5.06 Å, none at 5.14 Å and all at 5.53 Å", "energy_meV_per_magnetic_atom": 0.0}]}, "ground_state": {"method": "r²SCAN", "program": "dft", "energy_above_hull_meV_per_atom": 53}, "notes_on_the_results": {"notes": ["By their coarse meshes of k-points, the list's energies can be several meV off.", "The lowest orders that were compared lie within 1 meV per magnetic atom of each other, so in this method the crystal would order only below about 10 K, if at all, unless other pairs of spins couple more strongly.", "The magnetic order is undecided, since the lowest states are too close to rank with confidence. One of them has opposed spins and no net moment, and the values are for another.", "No state is clearly lower than this one, of those found from nine collinear starts. The list's distances and energies, per Rh, are from rougher runs with fewer k-points, on the structure relaxed from parallel spins. With the full k-points, and relaxed only where that promised a gain, the best other state lies 0.2 meV per Rh lower. That is so slight that parallel spins are shown by convention. The gap depends on the order: in r²SCAN and on the same k-points, another state, with opposed spins and no net moment, has a gap that is 0.20 eV wider. The list leaves out further states, from +0.1 up.", "Without a U, the gap in r²SCAN of a compound with moments on an open d shell can be several times too narrow."]}}